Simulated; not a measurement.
{"fragment": "H", "formula": "H", "face": "CoAl(110)", "about": "Part of a network of reactions for the thermal atomic layer deposition of CoAl on itself. The slab was cut from the crystal at rev-vdW-DF2's lattice (a = 2.839 Å), and is 6.2 Å thick, with its lowest 50% of atoms held and Al and Co outermost. It's the face that NiAl and RhAl have lowest in rev-vdW-DF2, and its surface energy is 5% above that of CoAl's own lowest, (210), at the middle of the film's range of chemical potentials. In rev-vdW-DF2's tests of this slab with Cl, CO and an adatom, a finer k-mesh than the energies' moved an energy of adsorption by up to 0.02 eV (0.8%), a wider cell (where the site was the same) by 0.006 eV (0.3%), and more held layers by 0.04 eV (1.9%), where the percentages are of those energies' mean size. The clean slab has no moment in rev-vdW-DF2, but r²SCAN+rVV10 has a magnetic state that is 41 meV an atom lower, which isn't used.", "method": "Plane-wave PAW DFT. rev-vdW-DF2 made the structures and vibrations, from starts that learned potentials proposed, and r²SCAN+rVV10, optB88-vdW and RPBE are single points on those structures. optB88-vdW is close kin to rev-vdW-DF2, so their agreement shows little, and RPBE has no dispersion, so it binds large fragments too weakly. A star marks what is adsorbed. Each fragment is alone in its cell on a clean face, where a film that grows is crowded and rough. Energies are electronic, with no zero-point energy unless they say so. The slab is Al32Co32, with its lowest 32 atoms held, in a cell of 0.91 nm² by 20 Å, with a dipole correction. Its k-mesh is 2×2 shifted for structures and 3×3 shifted for energies, which are extrapolated from a Gaussian smearing of 0.2 eV. Each energy had a search for lower electronic states. rev-vdW-DF2's also tested for a magnet, and the other methods have spin only where it found one. Free molecules and solids were relaxed in rev-vdW-DF2 too, in cells and meshes of their own, and each method has one cutoff for them and the slab. Atoms count as bonded within 1.22 times the sum of their covalent radii plus 0.1 Å, and hollows of different stacking aren't told apart. Wavenumbers are with the slab held still, so by the reduced mass the stretch of a bond to one of its atoms is too low, by up to about half where that atom is much the lighter.", "search": "The learned potential PET-MAD relaxed 32 starts, which were made by docking it at random sites. Another learned potential relaxed 48 more starts. DFT relaxed 4 of the proposed structures.", "known_errors": ["Against 9 binding energies of H, O and small molecules on Ru, Rh and Ir, derived from measurements, the mean absolute error was 0.33 eV (29% of the mean size) in rev-vdW-DF2, 0.49 (43%) in r²SCAN+rVV10, 0.33 (29%) in optB88-vdW and 0.29 (25%) in RPBE. In rev-vdW-DF2, all of them were too strong. RPBE's error is mostly that of NH₃ and two alkanes, which it binds too weakly or not at all. In rev-vdW-DF2, 7 differences between them of over 0.2 eV (0.61 on average) were 25% off, and 100% had the right sign. So rev-vdW-DF2 missed our pass mark (0.2 eV and 25%, with differences under 50% off and 85% right in sign). Trends between faces are barely tested. No measured case had a halogen, a precursor or a large ligand, or was on Mo or a compound.", "A random 75 early fragments were searched again, about three times as hard and from another seed. In rev-vdW-DF2 that found a state over 0.1 eV lower (3% of a mean formation energy) in 6 of them, by at most 0.8 eV. The larger ones among them had had about 50 to 65 starts on PET-MAD, where later ones have 112."], "formation_energy_eV": {"reaction": "0.5 H2(g) → H*", "rev-vdW-DF2": -0.74, "r²SCAN+rVV10": -0.85, "optB88-vdW": -0.68, "RPBE": -0.6, "range": "0.25 eV, 35% of their mean size (0.17 eV without RPBE)", "signs": "agree"}, "in_rev-vdW-DF2": {"bonded": "H to 2 Co", "bonds_to_the_slab_Å": {"H1–Co(s)": [1.69, 1.69]}, "bader_charge_e": -0.42, "work_function_eV": {"clean": 5.0, "with_it": 4.99}, "d_band_centre_of_the_bonded_atoms_when_clean_eV": -0.72, "largest_move_of_a_slab_atom_Å": 0.07, "wavenumbers_cm-1": "301 1077 1129", "poses_and_their_eV_above_it_on_the_structures_mesh": [["H to 2 Co", 0.0], ["H to 1 Co", 0.24]], "structure_Å": "H1 0.00 0.00 0.83; Co(s) -0.93 -1.00 -0.17; Co(s) 0.63 1.21 -0.17"}, "run_times": ["a search for a fragment's poses with the learned potential PET-MAD (65 atoms): 48 s on 16 vCPUs (AMD EPYC).", "relaxations with a learned potential, and not DFT (65 atoms): 4 s on one shared H100.", "rev-vdW-DF2 relaxation of a slab, 5 runs (64 to 65 atoms): 17 to 59 s each on 16 vCPUs (AMD EPYC).", "rev-vdW-DF2 single point on a slab, with a search for lower electronic states, 3 runs (64 to 65 atoms): 13 to 234 s each on 16 vCPUs (AMD EPYC).", "r²SCAN+rVV10 single point on a slab, with a search for lower electronic states, 2 runs (64 to 65 atoms): 79 to 99 s each on 16 vCPUs (AMD EPYC).", "optB88-vdW single point on a slab, with a search for lower electronic states, 2 runs (64 to 65 atoms): 28 to 42 s each on 16 vCPUs (AMD EPYC).", "RPBE single point on a slab, with a search for lower electronic states, 2 runs (64 to 65 atoms): 27 to 28 s each on 16 vCPUs (AMD EPYC).", "rev-vdW-DF2 force constants of an adsorbate by finite differences in the DFT code (65 atoms): 65 s on 16 vCPUs (AMD EPYC)."]}